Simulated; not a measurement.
{"formula": "ErNi4P2", "space_group": "P4_2/mnm", "property": "orbital make-up of the electronic states", "method": {"name": "r²SCAN, with Löwdin's projections of the states", "program": "our DFT code", "known_error": "In our tests on 61 crystals, our DFT code and VASP agreed within 0.05 eV on a centre and 1 point on a share nine times in ten, but another choice of orbitals often changes a share by 10 to 60% of itself, and typically moves a centre by 0.1 eV, or by 0.3 for an early metal's d and 0.7 for a metal's p."}, "notes": ["Our DFT code projects the states on free atoms' orbitals, made orthogonal by Löwdin's method, and our own script averages over energy, so counts and shares are approximate.", "A shell's centre is the mean energy of the middle 80% of its filled states, over all its element's atoms, and its marks are the means around their 10% and 90% points. Its count includes its share of the bonds, so a formally empty shell has one too.", "Energies are from the Fermi level, and states are counted down to −12 eV, or −17 for Er 5d and P 3p. A shell may have gaps between its marks, so its centre is a mean and needn't be a level. Weight in a distant band can pull a mark far out, and the centre too.", "Densities of states are of both spins, and are converged to about 5%, except beside narrow peaks and in dips. Those at the Fermi level are averaged over about 0.1 eV, so beside a steep edge they take in its tail.", "The rest of the states lies in shells that aren't named, such as most elements' outer s, or in no orbital, as between the atoms. Most metals' empty p shells aren't projected on, so their neighbours' counts and shares take in part of that weight.", "The d shell of Er is wide enough to take in part of the neighbours' states, so its weight in the filled states and at the Fermi level can be too high.", "The remaining notes are on the crystal's structure and ground state.", "Er is calculated as trivalent, with its 4f electrons held in the core, so their moment and levels are left out. Its PAW file is pslibrary's, regenerated with an added f projector that was set by agreement with VASP."], "structure": {"cell": {"a": 7.028, "c": 3.556}, "sites": [["Er", "2a", 0, 0, 0], ["Ni", "8i", 0.1646, 0.5835, 0], ["P", "4f", 0.2795, 0.2795, 0]], "relaxed_in": "r²SCAN", "starting_structure": "a calculated one from the Materials Project"}, "values": {"filled_shells": {"Er 5d": {"electrons_per_atom": 2.5, "centre_eV": null, "lower_mark_eV": null, "upper_mark_eV": -0.7}, "Ni 3d": {"electrons_per_atom": 8.8, "centre_eV": -2.21, "lower_mark_eV": -4.2, "upper_mark_eV": -0.8}, "P 3p": {"electrons_per_atom": 3.8, "centre_eV": -5.11, "lower_mark_eV": -7.0, "upper_mark_eV": -1.7}}, "states_at_the_fermi_level_per_eV_per_atom": 0.69, "mean_states_per_eV_per_atom_in_ranges_from_the_fermi_level": {"−1.5 to 0 eV": 1.16, "−0.3 to 0 eV": 0.68, "0 to 0.3 eV": 0.7, "0 to 1.5 eV": 0.4}, "shares_at_the_fermi_level_percent": {"Ni 3d": 69, "P 3p": 16, "Er 5d": 10, "the rest": 5}, "states_at_the_fermi_level_per_eV_per_atom_of_its_element": {"Er 5d": 0.5, "Ni 3d": 0.83, "P 3p": 0.38}}, "ground_state": {"method": "r²SCAN", "program": "our DFT code", "energy_above_hull_meV_per_atom": 0, "magnetic_order_without_4f_moments": "none"}, "notes_on_the_results": {"notes": ["Part of Er 5d lies far down, among the s bands, which pull its lower mark down to −10.3 eV, and can pull its centre too, which comes out at −3.79 eV, so neither is given as a value.", "Within 1.5 eV of the Fermi level the density of states, per eV and atom and averaged over about 0.1 eV, is highest (1.93) at −1.15 eV. Within 1.5 eV of the Fermi level it is lowest (0.17) at +0.75 eV."]}, "run_times": {"this_property": ["Our DFT code, r²SCAN single point with density of states (14 atoms, 250 k-points, 1,800-point k-mesh for the density of states): 29 s on 16 vCPUs (AMD EPYC)."]}}